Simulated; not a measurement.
{"formula": "AgPt2Se3", "space_group": "P-3m1", "property": "Seebeck coefficient against doping and temperature", "of": {"carriers": "holes"}, "method": {"name": "Boltzmann equation at a constant relaxation time, on r²SCAN's bands with spin–orbit coupling", "program": "The DFT code and BoltzTraP2 26.3.1", "known_error": "In our tests on 18 doped crystals with gaps under 1 eV in r²SCAN, it missed 76 measured coefficients by 24 μV/K in the median, and nine in ten by under 100."}, "notes": ["BoltzTraP2 interpolated the bands from 412 k-points that symmetry leaves distinct, and misses further points near the edges by about 1 meV.", "The undoped values hang on the gap, and the coefficient above all on the assumption that electrons and holes have the same relaxation time.", "Each mass is that of one parabolic band with as many holes and the same conductivity or Seebeck coefficient. Those are of the holes alone, and count the undoped crystal's own among them.", "The values without an axis are for grains of all orientations side by side.", "While one sign of carrier conducts, the coefficient depends on how the relaxation time changes with energy, and not on its length. The second set of values has scattering in proportion to the density of states, which in doped crystals missed measurements by more, nearly always falling short, and sometimes had the wrong sign.", "Doping only moves the Fermi level in the static crystal's bands, which is crude at 10²¹ per cm³. Phonon drag and polarons are left out, and whether the crystal can be so doped or so heated isn't calculated.", "The remaining notes are on the crystal's structure and ground state.", "r²SCAN puts Cu's and Ag's filled d levels too high, so such a compound's gap is typically 0.6 to 1.1 eV too narrow, and can close."], "caution": "Some of these results are doubtful; see the notes after them.", "values": {"net_doping_per_cm3": [1e+18, 1e+19, 1e+20, 1e+21], "seebeck_coefficient_microvolt_per_K": {"300 K": [-36, 468, 299, 118], "600 K": [-226, -190, 199, 156], "900 K": [-194, -190, -119, 154]}, "seebeck_coefficient_with_scattering_by_density_of_states_microvolt_per_K": {"300 K": [-426, 153, 228, 93], "600 K": [-235, -246, -174, 117], "900 K": [-187, -190, -207, -2]}, "seebeck_coefficient_by_axis_microvolt_per_K": {"a": {"300 K": [-93, 469, 306, 121], "600 K": [-245, -214, 178, 157], "900 K": [-209, -205, -145, 150]}, "c": {"300 K": [174, 464, 283, 109], "600 K": [-121, -62, 264, 152], "900 K": [-100, -91, 13, 166]}}, "conductivity_over_relaxation_time_1e18_per_ohm_m_s": {"300 K": [0.059, 0.21, 2.1, 20], "600 K": [2.5, 2.2, 2.3, 17], "900 K": [9.5, 9.1, 7.0, 14]}, "conductivity_over_relaxation_time_by_axis_1e18_per_ohm_m_s": {"a": {"300 K": [0.069, 0.22, 2.2, 23], "600 K": [3.2, 2.7, 2.6, 18], "900 K": [12, 12, 8.8, 16]}, "c": {"300 K": [0.038, 0.19, 1.8, 16], "600 K": [1.1, 1.0, 1.7, 13], "900 K": [3.9, 3.8, 3.4, 11]}}, "undoped_seebeck_coefficient_microvolt_per_K": {"300 K": -350, "600 K": -228, "900 K": -194}, "undoped_seebeck_coefficient_with_scattering_by_density_of_states_microvolt_per_K": {"300 K": -397, "600 K": -233, "900 K": -187}, "undoped_seebeck_coefficient_by_axis_microvolt_per_K": {"a": {"300 K": -377, "600 K": -247, "900 K": -209}, "c": {"300 K": -216, "600 K": -126, "900 K": -101}}, "undoped_conductivity_over_relaxation_time_1e18_per_ohm_m_s": {"300 K": 0.086, "600 K": 2.5, "900 K": 9.5}, "undoped_conductivity_over_relaxation_time_by_axis_1e18_per_ohm_m_s": {"a": {"300 K": 0.11, "600 K": 3.2, "900 K": 12}, "c": {"300 K": 0.044, "600 K": 1.2, "900 K": 3.9}}, "undoped_carriers_of_each_sign_per_cm3": {"300 K": 5.5e+17, "600 K": 1.9e+19, "900 K": 8.3e+19}, "fermi_level_below_the_valence_band_top_eV": {"300 K": [-0.13, -0.08, -0.01, 0.07], "600 K": [-0.18, -0.17, -0.09, 0.05], "900 K": [-0.21, -0.2, -0.16, 0.0]}, "conductivity_mass_in_electron_masses": {"300 K": [1.4, 1.4, 1.4, 1.4], "600 K": [1.6, 1.6, 1.6, 1.7], "900 K": [1.9, 1.9, 2.0, 2.1]}, "seebeck_mass_in_electron_masses": {"300 K": [4.6, 4.6, 4.7, 4.4], "600 K": [3.7, 3.7, 3.7, 3.3], "900 K": [3.1, 3.1, 3.1, 2.8]}, "highest_power_factor_over_relaxation_time_1e10_W_per_m_K2_s": {"300 K": 31, "600 K": 41, "900 K": 33}, "doping_at_that_power_factor_per_cm3": {"300 K": 6e+20, "600 K": 8e+20, "900 K": 1e+21}, "seebeck_coefficient_at_that_power_factor_microvolt_per_K": {"300 K": 157, "600 K": 175, "900 K": 154}, "gap_of_these_bands_eV": 0.23}, "structure": {"cell": {"a": 7.42, "c": 5.248}, "sites": [["Ag", "2d", "1/3", "2/3", 0.3497], ["Pt", "1a", 0, 0, 0], ["Pt", "3e", 0.5, 0, 0], ["Se", "6i", 0.1729, 0.8271, 0.7605]], "relaxed_in": "r²SCAN", "starting_structure": "a calculated one, made by putting other elements into a structure from the Materials Project or the Crystallography Open Database and relaxing it with the learned potential PET-OMat"}, "ground_state": {"method": "r²SCAN", "program": "dft", "energy_above_hull_meV_per_atom": 0, "magnetic_order": "none"}, "notes_on_the_results": {"notes": ["The undoped crystal's own electrons and holes change the coefficient by 10 μV/K or more up to 10¹⁹ per cm³ at 300 K, up to 10²⁰ at 600 K and up to 10²¹ at 900 K, and the second set's often at heavier doping and lower temperature too. Those values, of which some even have their sign reversed, hang on the gap, and on giving electrons and holes the same relaxation time. r²SCAN usually makes a gap too narrow. HSE06 gives these bands a gap of 0.55 eV.", "The bands have a gap of 0.23 eV, against a gap of 0.29 eV without spin–orbit coupling.", "Within 0.3 eV of their top, the valence bands have maxima at a point near k = (0.33, 0.33, 0.29) (4 valleys), at a point near k = (0, 0, 0.26) (2 valleys, 0.18 eV lower), at K (2 valleys, 0.25 eV lower), at a point near k = (0.2, 0.27, 0.49) (6 valleys, 0.25 eV lower) and further off at other points. Here k is in the reciprocal axes of the conventional cell. Valleys with a barrier of under 15 meV between them count as one.", "The highest power factor is sought among the dopings of 10¹⁷ to 10²¹ per cm³ that give the coefficient the carriers' own sign, and leave the Fermi level within 0.5 eV of the gap. At 900 K it is still rising at one of those limits."]}, "run_times": {"this_property": ["r²SCAN+SOC single point with band energies, 5 runs (12 atoms, 96 k-points): from 12 s (bands at 26 k-points) to 2.0 min (bands at 146 k-points) on 16 vCPUs, summing to 5.5 min.", "BoltzTraP2, band interpolation and Boltzmann transport (12 atoms, 11 bands, 412 irreducible k-points): 15 s on 4 vCPUs (Intel Xeon).", "BoltzTraP2, band interpolation and search for valleys (12 atoms, 11 bands, 412 irreducible k-points): 10 s on 4 vCPUs (Intel Xeon).", "Together these used 90 vCPU-minutes."]}}